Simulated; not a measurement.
{"formula": "C5H10CuO6", "space_group": "P2_1", "property": "band gap and magnetic moments under pressure", "method": {"name": "r²SCAN+rVV10, from cells of slightly less and more volume with the shape and atoms relaxed, at 0 K", "program": "dft", "known_error": "In our tests of r²SCAN on nine mostly stiff crystals without moments, the gap's dE/d ln V was on average 1.0 eV from the measured one and its dE/dP 7 meV per GPa, though a soft crystal's error per GPa can be many times that, and those tests say nothing of a magnet's slopes."}, "notes": ["Its molecules, chains or layers are only weakly bound to one another, so the modulus, and any slope per GPa, is rough.", "The remaining notes are on the crystal's structure and ground state.", "r²SCAN binds monovalent Cu in oxides too weakly against divalent Cu and the metal, by about 0.1 eV for each Cu atom in our test against measurement. So it makes Cu₂O unstable against CuO and Cu, though the real one is stable.", "Without a U, the gap in r²SCAN+rVV10 of a compound with moments on an open d shell can be several times too narrow.", "r²SCAN+rVV10 can choose the wrong magnetic order, or give one to a crystal that really has none."], "caution": "Some of these results are doubtful; see the notes after them.", "structure": {"cell": {"a": 7.053, "b": 5.501, "c": 9.532, "beta": 102.99}, "sites": [["Cu", "2a", 0.2146, -0.0165, 0.3969], ["H", "2a", -0.0247, 0.6783, 0.9037], ["H", "2a", 0.0605, 0.6845, 0.1395], ["H", "2a", 0.2333, 0.162, 0.0828], ["H", "2a", 0.1947, 0.5189, 0.2498], ["H", "2a", 0.2255, 0.2055, 0.793], ["H", "2a", 0.2877, 0.22, 0.6239], ["H", "2a", 0.2642, 0.8301, 0.9391], ["H", "2a", 0.3661, 0.5638, 0.8824], ["H", "2a", 0.4745, 0.1983, 0.7818], ["H", "2a", 0.488, 0.3251, 0.0648], ["C", "2a", 0.1172, 0.7786, 0.6445], ["C", "2a", 0.3201, 0.8591, 0.7268], ["C", "2a", 0.3272, 0.1396, 0.7309], ["C", "2a", 0.3684, 0.7613, 0.8799], ["C", "2a", 0.4667, 0.7715, 0.6403], ["O", "2a", 0.0147, 0.6564, 0.7129], ["O", "2a", 0.0557, 0.8337, 0.5146], ["O", "2a", 0.1057, 0.2082, 0.028], ["O", "2a", 0.1657, 0.6875, 0.2263], ["O", "2a", 0.3825, 0.1619, 0.2916], ["O", "2a", 0.4387, 0.8138, 0.5077]], "relaxed_in": "r²SCAN+rVV10", "starting_structure": "a measured one from the Crystallography Open Database"}, "values": {"gap_slope_with_pressure_meV_per_GPa": 16.4, "gap_slope_with_log_volume_eV": -0.4, "least_direct_gap_slope_with_log_volume_eV": 0.96, "log_moment_slope_with_log_volume": 0.02, "hydrostatic_bulk_modulus_GPa": 24.4}, "ground_state": {"method": "r²SCAN+rVV10", "program": "dft", "energy_above_hull_meV_per_atom": 119, "band_gap_eV": 1.77, "magnetic_order": "ferromagnetic", "kind_of_order_is_decided_in_this_method": false}, "notes_on_the_results": {"notes": ["With 2% less and more volume (steps of 0.02 in ln V), and the shape and atoms relaxed, in the same magnetic order, the pressure changes by +0.53 and −0.45 GPa, which is a bulk modulus of 24.4 GPa. Each 1% of volume changes a by 0.10%, b by 0.55% and c by 0.40%, and the angles too.", "The r²SCAN+rVV10 gap changes by +8 meV when squeezed and by −8 meV when stretched, so dE/d ln V is −0.40 eV and dE/dP is 16.4 meV per GPa.", "The least direct gap changes by −20 meV when squeezed and by +19 meV when stretched, so its dE/d ln V is 0.96 eV and its dE/dP is −39.5 meV per GPa.", "The integral of the spin density's size, which is 0.05 μB per atom, changes by −0.04% when squeezed and by +0.04% when stretched, so d ln m/d ln V is 0.02. The net moment doesn't change.", "A slope of under 1 eV in the volume is within the method's error, so even its sign is unsure.", "The remaining notes are on the crystal's structure and ground state.", "Its volume ends 5% smaller than in the measured structure from which it began. The calculation leaves out thermal and zero-point expansion.", "The magnetic order is undecided, since the lowest states are too close to rank with confidence."]}, "run_times": {"this_property": ["r²SCAN+rVV10 relaxation in a fixed cell, 9 runs (44 atoms, 120 k-points, spin-polarised): from 44 s (1 step) to 2.8 min (9 steps) on 16 vCPUs (AMD EPYC), summing to 16 min.", "r²SCAN+rVV10 single point with band energies, 3 runs (44 atoms, 120 k-points, bands at 57 k-points, spin-polarised): 50 to 56 s each on 16 vCPUs (AMD EPYC), summing to 2.6 min.", "Together these used 5.0 vCPU-hours."]}}